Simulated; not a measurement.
{"series": "C2* → 2 C* on CoAl(110)", "what_changes": "the layer that covers the face", "about": "These values are gathered from the members' own records, and the series may have further members that aren't given here. A pair of members is compared in the methods that have both. The methods disagree on it if two put it in opposite orders, each by more than any stated margin, and it's otherwise too close to tell if one is within that margin. Signs are counted likewise. A percentage is null where the mean size is within the margin. Agreement between methods doesn't show that they're right.", "quantities": [{"quantity": "the top above the reactants, in eV", "methods_and_checks": ["Plane-wave PAW DFT. rev-vdW-DF2 made the structures and vibrations, from starts that learned potentials proposed, and r²SCAN+rVV10, optB88-vdW and RPBE are single points on those structures. optB88-vdW is close kin to rev-vdW-DF2, so their agreement shows little. RPBE has no dispersion, so it binds large fragments too weakly, to the slab and to each other. A star marks what is adsorbed. Energies are electronic, with no zero-point energy unless they say so. PET-MAD ran with D3 dispersion. A covered cell keeps its whole layer, and no barrier to getting through that is counted. Against 15 barriers of small molecules on Ru, Rh, Ir and NiAl, derived from measurements (three are those of functionals that match molecular beams, one of them RPBE), the mean absolute error was 0.41 eV (46% of the mean size) in rev-vdW-DF2, 0.50 (55%) in r²SCAN+rVV10, 0.35 (39%) in optB88-vdW and 0.16 (18%) in RPBE. On average rev-vdW-DF2 put the 7 from the gas 0.56 eV (77%) too low, the 5 splittings on the surface 0.29 eV (31%) too low and the 3 recombinations 0.28 eV (22%) too high. In rev-vdW-DF2, 29 differences between them of over 0.2 eV (0.87 on average) were 58% off, and 86% had the right sign. So rev-vdW-DF2 missed our pass mark (0.2 eV and 25%, with differences under 50% off and 85% right in sign). RPBE met it. Trends between faces are barely tested. No measured case had a halogen, a precursor or a large ligand, or was on Mo or a silicide. That check is of clean faces. Among spectators only two values were checked, water's binding among O on Ru and CO's barrier to burning among O on Rh (with 0.44 of a layer, against the measured 0.5), and the mean absolute error was 0.18 eV (20% of the mean size) in rev-vdW-DF2, 0.33 (37%) in r²SCAN+rVV10, 0.18 (21%) in optB88-vdW and 0.27 (30%) in RPBE. These are too few for a pass."], "members": [{"member": "none", "rev-vdW-DF2": 1.18, "r²SCAN+rVV10": 1.17, "optB88-vdW": 1.28, "RPBE": 1.53}, {"member": "I*, 3 in the cell, or 3.3 a nm²", "note": "Its own record lists doubts.", "rev-vdW-DF2": 1.86, "r²SCAN+rVV10": 1.86, "optB88-vdW": 1.98, "RPBE": 2.25}, {"member": "AlCl*, 6 in the cell, or 6.6 a nm²", "note": "Its own record lists doubts.", "rev-vdW-DF2": 2.22, "r²SCAN+rVV10": 2.32, "optB88-vdW": 2.32, "RPBE": 2.48}, {"member": "Al*, 13 in the cell, or 14.3 a nm²", "note": "Its own record lists doubts.", "rev-vdW-DF2": 1.0, "r²SCAN+rVV10": 1.25, "optB88-vdW": 0.9, "RPBE": 1.1}], "agreement": {"margin": 0.05, "all methods but RPBE": {"on_each_member's_sign": {"agree": 4, "disagree": 0}, "on_each_pair's_order": {"agree": 5, "disagree": 1}}, "all methods": {"on_each_member's_sign": {"agree": 4, "disagree": 0}, "on_each_pair's_order": {"agree": 5, "disagree": 1}}, "r²SCAN+rVV10 against rev-vdW-DF2": {"on_each_member's_sign": {"agree": 4, "disagree": 0}, "on_each_pair's_order": {"agree": 5, "disagree": 1}, "mean_difference": 0.085, "mean_absolute_difference_as_percent_of_the_mean_size": 5.8, "mean_absolute_difference_in_changes_between_members_as_percent_of_their_mean_size": 20.3}, "optB88-vdW against rev-vdW-DF2": {"on_each_member's_sign": {"agree": 4, "disagree": 0}, "on_each_pair's_order": {"agree": 6, "disagree": 0}, "mean_difference": 0.055, "mean_absolute_difference_as_percent_of_the_mean_size": 6.7, "mean_absolute_difference_in_changes_between_members_as_percent_of_their_mean_size": 15.2}, "RPBE against rev-vdW-DF2": {"on_each_member's_sign": {"agree": 4, "disagree": 0}, "on_each_pair's_order": {"agree": 6, "disagree": 0}, "mean_difference": 0.275, "mean_absolute_difference_as_percent_of_the_mean_size": 17.6, "mean_absolute_difference_in_changes_between_members_as_percent_of_their_mean_size": 22.1}}}]}